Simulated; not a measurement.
{"material": "amorphous Hf₅₀Ti₅₀ oxide", "family": "amorphous high-κ oxides", "design": {"base": "Ti", "second": "Hf", "second_percent": 50, "third": null, "third_percent": 0, "fourth": null, "fourth_percent": 0, "nitrogen": 0}, "nominal_atomic_percent": {"Hf": 16.67, "O": 66.67, "Ti": 16.67}, "method": "One cell of this glass, which learned potentials quenched from the melt and DFT then relaxed. One cell's values scatter about the glass's. Springs kept the hot anions from pairing. So fast a quench leaves more disorder than a real glass has, and the composition may really crystallise or unmix. VASP then calculated the cells in r²SCAN+rVV10 at one k-point, without spin. A cell counts as relaxed if no force is over 0.15 eV/Å. A learned potential proposes how the ions follow a strain or a field, and directions in which it slides are pinned. That can leave one cell's modulus a fifth too high. The moduli are Voigt's averages, an upper bound. Neighbours are counted within 1.32 times the cation's usual distance to its three nearest anions, and their means are over the cations. The mean bond length averages each kind of bond's median. The formation energy is from the elements' crystals and molecules, whose runs had their own cutoff and k-meshes, with no correction. The electrons' responses are plain r²SCAN's. The spectrum is of independent electrons on a finer mesh, with the empty bands raised by HSE06's shift. Tauc's line is fitted where α is 30,000 to 200,000 per cm, and no gap is given where it ends well below the cells' lowest transitions. The index is at 633 nm, from ε∞ in a finite field, with that spectrum's dispersion.", "check_against_measurements": {"summary": "Against measurements on dense films and bulk glasses of oxides and oxynitrides, this method's mean error, and its root-mean-square error in a change, were: density 1% low and 5% (45 cases); Young's modulus 18% low and 21% (29 cases); index 1% high and 3% (34 cases); dielectric constant κ 3% low and 37% (76 cases); Tauc gap 13% low and 23% (31 cases, and 1 with no value). Over amorphous materials of all sorts, they were 1% high and 2% for 50 bond lengths, and 1% high and 13% for 53 coordination numbers. No formation energy or thermal conductivity was compared.", "properties": {"density": {"bar": "met", "least_change_taken_as_resolved": "12%"}, "Young's modulus": {"bar": "missed, with an error in a change of 21% (23% among films), against a bar of 11% and 64% for predicting no change", "least_change_taken_as_resolved": "26%"}, "refractive index": {"bar": "missed, with an error in a change of 4.1% among films, against a bar of 3.5% and 19% for predicting no change", "least_change_taken_as_resolved": "7%"}, "dielectric constant κ": {"bar": "missed, with an error in a change of 37% (45% among films), against a bar of 15% and 90% for predicting no change", "least_change_taken_as_resolved": "57%"}, "Tauc gap": {"bar": "missed, with an error in a change of 23%, against a bar of 9% and 39% for predicting no change", "least_change_taken_as_resolved": "26%"}, "mean bond length": {"bar": "missed, with an error in a change of 2.7% among films, against a bar of 2% and 22% for predicting no change", "least_change_taken_as_resolved": "4%"}, "mean coordination number": {"bar": "missed, with an error in a change of 13% (15% among films), against a bar of 10% and 69% for predicting no change", "least_change_taken_as_resolved": "17%"}}}, "atoms_in_the_cell": {"Hf": 17, "O": 68, "Ti": 17}, "density_g_per_cm3": 6.988, "youngs_modulus_gpa": 135.438, "mean_coordination": 6.088, "mean_bond_length_angstrom": 2.024, "formation_energy_ev_per_atom": -3.525, "static_dielectric_constant": 27.126, "refractive_index": 2.276, "tauc_gap_ev": 4.174, "bulk_modulus_gpa": 116.887, "shear_modulus_gpa": 51.817, "electronic_dielectric_constant": 4.94, "hse06_gap_between_levels_at_gamma_ev": 4.239, "failures": [], "structure_from_the_learned_potential": {"cubic_cell_side_angstrom": 10.558, "positions_angstrom": {"Hf": [[1.069, 4.909, 0.783], [4.567, 3.166, 0.467], [6.027, 8.753, 9.309], [8.66, 5.813, 5.81], [7.872, 1.417, 4.249], [3.577, 7.967, 7.324], [0.478, 9.738, 8.462], [8.742, 9.125, 5.596], [1.624, 2.239, 8.736], [0.529, 6.626, 3.816], [4.894, 0.495, 3.232], [1.054, 6.113, 8.302], [2.873, 8.538, 2.48], [2.526, 4.266, 6.118], [5.898, 7.938, 4.421], [3.24, 10.393, 10.293], [2.459, 2.704, 3.077]], "O": [[9.82, 1.932, 3.975], [8.881, 1.205, 9.899], [3.98, 10.094, 1.602], [1.912, 9.047, 0.724], [4.994, 5.13, 0.135], [1.468, 2.924, 4.899], [7.862, 5.207, 0.778], [1.557, 8.094, 7.961], [7.334, 5.498, 7.55], [6.705, 1.888, 7.966], [2.963, 4.19, 1.535], [0.868, 5.255, 5.317], [3.707, 4.184, 4.127], [5.216, 0.115, 9.725], [10.311, 5.596, 9.915], [9.929, 7.582, 5.118], [3.305, 1.125, 4.342], [5.362, 6.355, 3.239], [2.946, 2.433, 7.051], [9.023, 10.123, 3.849], [8.668, 3.71, 8.77], [6.749, 5.116, 5.162], [3.054, 9.304, 5.943], [10.459, 1.646, 7.755], [9.396, 5.351, 3.927], [7.362, 10.064, 8.39], [0.977, 0.202, 5.204], [2.327, 5.842, 9.93], [1.313, 4.12, 7.855], [4.675, 3.361, 8.981], [3.135, 1.87, 10.18], [7.691, 7.191, 9.674], [4.773, 4.136, 6.442], [6.687, 9.912, 5.113], [9.69, 6.168, 7.576], [2.262, 0.224, 8.019], [0.589, 6.692, 1.736], [6.97, 8.318, 2.726], [5.663, 4.026, 2.277], [2.617, 6.722, 3.73], [4.147, 1.988, 2.138], [0.963, 8.866, 3.179], [9.091, 2.678, 1.434], [9.626, 9.461, 7.223], [0.934, 0.551, 10.006], [9.85, 10.299, 1.508], [5.646, 7.629, 0.451], [6.905, 0.569, 2.648], [8.89, 7.917, 1.472], [4.794, 6.961, 5.839], [0.709, 3.057, 10.496], [6.536, 2.426, 0.35], [5.464, 8.997, 7.335], [5.036, 6.64, 8.43], [4.695, 0.804, 6.725], [3.419, 6.922, 1.43], [5.87, 2.077, 4.615], [8.166, 0.978, 6.207], [9.153, 3.654, 6.022], [3.826, 8.557, 9.364], [1.183, 1.288, 2.305], [7.49, 7.537, 5.724], [2.746, 6.077, 7.067], [7.659, 3.328, 3.457], [7.269, 9.837, 0.328], [10.313, 8.507, 9.862], [4.399, 9.113, 3.782], [0.794, 4.131, 2.744]], "Ti": [[5.67, 5.72, 6.889], [4.146, 6.553, 10.252], [3.836, 5.622, 2.785], [2.715, 0.453, 6.056], [6.351, 0.075, 6.888], [8.005, 9.663, 1.957], [4.909, 2.576, 7.481], [10.272, 1.498, 0.607], [0.105, 8.507, 1.009], [10.374, 3.694, 4.373], [5.868, 3.87, 4.122], [7.351, 6.989, 0.917], [7.112, 0.924, 9.731], [8.63, 5.511, 9.056], [8.882, 2.439, 7.44], [0.303, 0.198, 3.57], [7.528, 3.548, 1.56]]}}, "structure_relaxed_by_dft": {"cubic_cell_side_angstrom": 10.546, "positions_angstrom": {"Hf": [[1.066, 4.894, 0.784], [4.566, 3.171, 0.459], [6.038, 8.724, 9.292], [8.664, 5.821, 5.814], [7.852, 1.429, 4.244], [3.565, 7.962, 7.314], [0.463, 9.732, 8.455], [8.721, 9.137, 5.598], [1.634, 2.236, 8.725], [0.518, 6.661, 3.821], [4.883, 0.5, 3.222], [1.056, 6.11, 8.305], [2.859, 8.55, 2.467], [2.524, 4.264, 6.111], [5.889, 7.929, 4.415], [3.228, 10.373, 10.27], [2.465, 2.707, 3.076]], "O": [[9.805, 1.926, 3.956], [8.875, 1.184, 9.874], [3.952, 10.107, 1.6], [1.911, 9.019, 0.701], [5.01, 5.132, 0.108], [1.455, 2.921, 4.903], [7.863, 5.199, 0.785], [1.551, 8.089, 7.954], [7.329, 5.51, 7.561], [6.7, 1.885, 7.942], [2.971, 4.198, 1.539], [0.874, 5.266, 5.307], [3.68, 4.174, 4.126], [5.215, 0.112, 9.718], [10.3, 5.582, 9.914], [9.908, 7.586, 5.135], [3.303, 1.134, 4.337], [5.374, 6.273, 3.291], [2.946, 2.422, 7.025], [8.986, 10.111, 3.83], [8.671, 3.698, 8.749], [6.769, 5.103, 5.183], [3.059, 9.302, 5.927], [10.459, 1.619, 7.746], [9.401, 5.359, 3.93], [7.348, 10.055, 8.38], [0.96, 0.187, 5.198], [2.33, 5.836, 9.936], [1.328, 4.114, 7.855], [4.675, 3.351, 8.956], [3.134, 1.87, 10.174], [7.686, 7.186, 9.67], [4.752, 4.145, 6.432], [6.659, 9.9, 5.092], [9.686, 6.151, 7.581], [2.267, 0.22, 8.011], [0.602, 6.676, 1.739], [6.936, 8.289, 2.701], [5.676, 4.002, 2.235], [2.607, 6.74, 3.735], [4.151, 1.997, 2.131], [0.937, 8.853, 3.16], [9.076, 2.647, 1.436], [9.59, 9.41, 7.244], [0.953, 0.548, 9.996], [9.833, 10.283, 1.497], [5.639, 7.635, 0.461], [6.89, 0.576, 2.644], [8.882, 7.894, 1.498], [4.795, 6.954, 5.84], [0.707, 3.048, 10.471], [6.532, 2.429, 0.325], [5.459, 8.98, 7.322], [5.042, 6.65, 8.432], [4.685, 0.795, 6.718], [3.444, 6.929, 1.45], [5.864, 2.107, 4.611], [8.172, 0.948, 6.186], [9.144, 3.649, 6.019], [3.826, 8.537, 9.354], [1.196, 1.265, 2.309], [7.479, 7.538, 5.706], [2.755, 6.071, 7.071], [7.664, 3.351, 3.453], [7.273, 9.821, 0.326], [10.283, 8.489, 9.85], [4.398, 9.096, 3.758], [0.788, 4.083, 2.723]], "Ti": [[5.657, 5.717, 6.904], [4.136, 6.553, 10.241], [3.804, 5.634, 2.809], [2.692, 0.458, 6.037], [6.335, 0.065, 6.874], [7.987, 9.647, 1.968], [4.904, 2.573, 7.447], [10.251, 1.494, 0.59], [0.095, 8.49, 1.009], [10.363, 3.698, 4.36], [5.889, 3.904, 4.094], [7.336, 6.981, 0.928], [7.089, 0.911, 9.716], [8.619, 5.503, 9.054], [8.881, 2.424, 7.431], [0.277, 0.216, 3.556], [7.514, 3.543, 1.555]]}}, "run_times": ["melt and quench on the learned potential PET-MAD-S 1.6, 6 runs (102 atoms): 5,687 to 14,822 s each on 4 vCPUs (Intel Xeon).", "r²SCAN+rVV10 relaxation in VASP, 6 runs (102 atoms): 399 to 1,999 s each on 16 vCPUs (AMD EPYC, Intel Xeon).", "r²SCAN response to a field in VASP, 4 runs (102 atoms): 1,159 to 2,016 s each on 16 vCPUs (AMD EPYC, Intel Xeon).", "r²SCAN+rVV10 force constants in VASP, 4 runs (102 atoms): 757 to 1,000 s each on 16 vCPUs (AMD EPYC, Intel Xeon).", "r²SCAN+rVV10 elastic constants in VASP, 6 runs (102 atoms): 985 to 2,666 s each on 16 vCPUs (AMD EPYC, Intel Xeon).", "HSE06 levels in VASP, 4 runs (102 atoms): 201 to 255 s each on 16 vCPUs (AMD EPYC, Intel Xeon).", "r²SCAN optical spectrum in VASP, 4 runs (102 atoms): 689 to 934 s each on 16 vCPUs (AMD EPYC, Intel Xeon)."]}